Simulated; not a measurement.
{"formula": "PdNpBr6", "space_group": "C2/m", "property": "Mössbauer parameters", "of": {"nucleus": "237Np"}, "method": {"name": "r²SCAN+rVV10", "program": "dft", "known_error": "In our tests its isomer shifts missed 6 measured ones by 6 mm/s on average, of a range of 92."}, "notes": ["The parameters are for atoms at rest. They are calculated with harder PAW data than usual. Velocities are for the γ ray of 59.54 keV. The coupling is eQVzz, for the ground level's tabulated quadrupole moment Q of +3886 mb (Stone, IAEA, INDC(NDS)-0833, 2021).", "The isomer shift is against NpAl₂, from the density at the nucleus by a straight line that is fitted to the measured shifts of 6 sites. So few sites, of which only one is in a metal, make the known error itself unsure. The one of Np(VI) was missed by 16 mm/s when it was left out of the fit. We haven't compared this nucleus's calculated couplings with measured ones.", "Spin–orbit coupling is left out, which can move the gradients at and beside Np. In our tests it moved some heavy elements' by next to nothing, and Bi's in Bi₂Se₃ by over half.", "The gradients are those of the magnetic state, whose order, uneven filling of the orbitals or slight distortion can give a site a gradient or an asymmetry that the structure's symmetry forbids.", "The remaining notes are on the crystal's structure and ground state.", "A partly filled 5f shell has several states in r²SCAN, and a calculation can end in one that is up to 0.1 eV per atom above the lowest, with another gap and another ranking of the magnetic orders.", "The ground state's moments on neptunium are the spins alone, without the orbital moments that spin–orbit coupling brings. The real moments on neptunium, and their order, may be quite different, or they may vanish.", "r²SCAN puts the filled 5f levels of neptunium too high and the empty ones too low, so the real gap may be much wider than r²SCAN's, as it was by 1.5 to 2 eV in our tests of three dioxides.", "r²SCAN+rVV10 can choose the wrong magnetic order, or give one to a crystal that really has none."], "structure": {"cell": {"a": 6.981, "b": 11.13, "c": 7.602, "beta": 122.19}, "sites": [["Pd", "2a", 0, 0, 0], ["Np", "2c", 0, 0, 0.5], ["Br", "4i", 0.4527, 0, 0.7295], ["Br", "8j", -0.0114, 0.1648, 0.7753]], "relaxed_in": "r²SCAN+rVV10", "starting_structure": "a calculated one from the Alexandria database"}, "values": {"sites": {"Np": {"isomer_shift_mm_per_s": -1, "quadrupole_coupling_mm_per_s": null}}}, "ground_state": {"method": "r²SCAN+rVV10", "program": "dft", "energy_above_hull_meV_per_atom": 22, "magnetic_order": "antiferromagnetic"}, "notes_on_the_results": {"notes": ["At Np the calculation gives a quadrupole coupling eQVzz of +58.81 mm/s, from Vzz = +30.1 along b and η = 0.34, with Vzz in 10²¹ V/m².", "No quadrupole coupling is given as a value, since the f shell may be partly filled, and this calculation can't be relied on for which of its orbitals are filled.", "No hyperfine field is given, since at Np it usually comes mostly from the 5f electrons' orbital moment, which needs spin–orbit coupling."]}, "run_times": {"this_property": ["r²SCAN+rVV10 single point with electric field gradients (16 atoms, 96 k-points, spin-polarised, 800 eV cutoff): 9.2 min on 16 vCPUs (Intel Xeon)."]}}